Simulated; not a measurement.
{"material": "amorphous Ge₄₄Sb₂₀Se₃₆", "nominal_atomic_percent": {"Ge": 44.0, "Sb": 20.0, "Se": 36.0}, "how_its_cells_were_made": "A learned potential (a NEP) cooled 6 melts of about 100 atoms (starting temperature 1200 K) at 0.7 K/ps, under 0.3 GPa, and another, PET-MAD, annealed them. VASP, in r²SCAN+rVV10 without spin, then relaxed each glass's atoms and volume at 0 K. The melts were cooled under a load, which was chosen to bring six trial glasses near their measured densities. So fast a quench leaves more disorder than a real glass has, and the composition may really crystallise or unmix.", "cell": "Number 3 of 6. One cell's values scatter about the glass's.", "atoms_in_the_cell": {"Ge": 44, "Sb": 20, "Se": 36}, "structure": {"method": "A learned potential's quench, last relaxed in r²SCAN+rVV10 by our DFT code.", "cubic_cell_side_angstrom": 14.093, "positions_angstrom": {"Ge": [[0.04, 10.26, 9.46], [9.68, 11.97, 7.58], [9.99, 1.21, 5.26], [0.88, 13.81, 4.01], [9.69, 9.38, 11.33], [9.29, 1.28, 10.29], [0.39, 10.24, 13.65], [7.89, 11.82, 0.07], [11.23, 4.47, 10.74], [4.07, 1.57, 12.24], [8.08, 7.02, 9.79], [9.81, 8.71, 1.0], [8.43, 6.55, 3.73], [9.34, 8.85, 3.44], [2.57, 5.37, 9.69], [2.08, 4.85, 12.04], [11.06, 8.71, 7.6], [7.97, 1.33, 6.68], [13.09, 13.15, 2.44], [10.05, 4.78, 3.14], [7.9, 7.6, 14.0], [7.35, 4.12, 12.33], [7.13, 10.2, 3.52], [4.44, 11.9, 0.3], [11.65, 8.07, 4.05], [4.36, 0.06, 5.59], [3.25, 14.02, 3.39], [5.02, 0.33, 0.06], [9.97, 0.33, 2.96], [3.91, 3.8, 13.19], [11.94, 6.22, 2.46], [13.73, 12.65, 0.05], [13.2, 2.93, 3.55], [4.33, 1.65, 2.0], [5.63, 12.34, 6.7], [13.62, 6.97, 11.51], [8.14, 1.68, 1.89], [12.06, 13.05, 10.61], [5.78, 2.05, 5.78], [7.6, 13.28, 7.86], [8.53, 2.78, 8.56], [5.63, 8.76, 2.13], [3.47, 8.02, 3.17], [4.98, 4.0, 7.25]], "Sb": [[1.14, 8.28, 1.78], [11.59, 13.34, 6.19], [6.15, 9.62, 13.74], [2.4, 13.75, 7.41], [3.68, 8.82, 11.5], [0.86, 8.24, 5.86], [11.18, 3.6, 5.21], [5.27, 6.52, 6.32], [0.35, 5.41, 2.3], [6.36, 3.8, 9.58], [7.31, 13.54, 10.52], [1.22, 5.42, 5.05], [2.32, 9.02, 8.85], [1.46, 1.03, 11.96], [3.9, 5.46, 3.98], [10.96, 12.01, 3.63], [14.01, 3.42, 12.47], [6.21, 3.0, 3.3], [6.6, 6.27, 1.84], [5.14, 1.23, 9.82]], "Se": [[2.85, 3.4, 1.21], [0.2, 12.57, 9.94], [13.44, 3.53, 9.97], [10.7, 7.59, 9.65], [13.73, 9.44, 3.74], [1.13, 12.17, 5.75], [10.2, 4.41, 8.45], [12.7, 10.38, 7.54], [11.8, 6.95, 6.16], [6.12, 10.21, 5.72], [3.95, 11.84, 8.4], [1.89, 7.21, 12.77], [2.68, 3.66, 8.04], [10.19, 11.59, 10.06], [2.54, 11.07, 12.73], [8.83, 6.2, 12.21], [3.39, 11.8, 2.48], [0.11, 1.54, 5.31], [12.07, 1.26, 1.98], [11.34, 0.69, 9.17], [7.3, 1.07, 13.8], [9.1, 9.74, 6.84], [0.67, 6.88, 9.18], [11.78, 7.42, 0.41], [10.21, 10.9, 0.18], [5.46, 5.55, 13.08], [7.79, 5.91, 5.96], [7.31, 12.32, 2.5], [11.98, 13.82, 12.85], [13.09, 9.44, 11.47], [3.12, 9.2, 5.19], [7.42, 9.32, 10.35], [10.11, 2.61, 12.04], [4.46, 6.74, 9.65], [9.42, 3.61, 1.13], [1.33, 0.26, 0.32]]}}, "density": {"method": "The volume that VASP's r²SCAN+rVV10 gave after the learned potential's quench.", "known_error": "It was about 4% under the measured density in 32 chalcogenide glasses and films.", "g_per_cm3": 5.03}, "thermal_conductivity": {"method": "Calculated by the harmonic theory of Allen and Feldman, in r²SCAN+rVV10 without spin, by our plane-wave PAW DFT code. That relaxed the cell's atoms again at its volume, to 0.003 eV/Å, and found its force constants by perturbation theory, at 300 eV and Γ. They were interpolated to 4×4×4 wavevectors, with the long-ranged forces of the Born charges. A mode's diffusivity sums its couplings to the others by the heat flux, and we gave that sum's delta function a Gaussian's standard deviation of 0.42 meV, which is four spacings of the lower half of the modes. The modes have Bose–Einstein statistics, and the structure is frozen at every temperature. Anharmonicity, the long free paths of sound waves, any electrons' heat and a film's interfaces are left out.", "known_error": "It usually reads low, and it failed its check on changes. For about 35 chalcogenide glasses and films at room temperature, it gave a median of about 0.75 of the measured value, and 0.6 to 1.15 for eight in ten. Most bulk selenides read about 0.7, as did Ge₂Sb₂Te₅, the best-measured film, while one laboratory's films and two Te-rich glasses mostly read high. It followed the changes among bulk Ge–Ga–Se glasses, but among like tellurides it did worse than assuming none. Other temperatures are unchecked, and many such glasses soften or crystallise below 600 K.", "at_300_k_w_per_m_k": 0.174, "along_x_y_and_z_at_300_k_w_per_m_k": [0.2, 0.162, 0.161], "by_temperature_w_per_m_k": {"100 K": 0.157, "150 K": 0.167, "200 K": 0.171, "250 K": 0.173, "300 K": 0.174, "400 K": 0.176, "500 K": 0.176, "600 K": 0.176}}, "dielectric_response": {"method": "Perturbation theory in r²SCAN+rVV10 by our DFT code, on one shifted k-point, with the ions' part from the harmonic modes at Γ. One soft mode can dominate that part in a cell.", "known_error": "These weren't checked against measurements, and defect levels in a quenched cell's gap can inflate them. In 99 chalcogenide cells the electronic constant was a median 6% above that of a method in VASP, and the static one 9%. In this cell, the program warned that the k-points may be too few for this response.", "electronic_dielectric_constant": 16.1, "static_dielectric_constant": 26.3, "mean_born_charges_e": {"Ge": 1.38, "Sb": 0.74, "Se": -2.1}}, "run_times": ["r²SCAN+rVV10 relaxation, perturbation theory with a field and Allen–Feldman sums in our DFT code (100 atoms): 990 s on 16 vCPUs (AMD EPYC)."]}